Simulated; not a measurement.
{"defect": "a vacancy of O", "passivant": "2 F", "place": "0.8 Å into the amorphous HfO₂ from interface 1, the Ga face, (0001), of GaN under HfO₂", "stack": "HfO₂ on GaN(0001)", "series": ["the passivants of one O vacancy (at O163, a vacancy of O) in a stack of HfO₂ on GaN(0001), by the passivant"], "model": "The clean cell has 263 atoms and is 11.5 × 11.5 Å in the plane. It repeats 13 Å of GaN and 10 Å of amorphous HfO₂, with no vacuum. The cell is a periodic stack of 13 Å of GaN(0001), at its own r²SCAN lattice in the plane, and 10 Å of amorphous HfO₂, of about 9.7 g/cm³. The channel's two faces have 14 Ga–O, 12 N–Hf, 3 N–H and 1 Ga–H bonds. The film has just enough oxygen to close every shell. The learned potentials NEP89 and PET-MAD melted the film and cooled it over about 110 ps, with restraints that kept the faces' chosen bonds, the layers and a small dipole, and kept it from crystallising. It was chosen from several such quenches for a clean gap and a weak field in the channel, in r²SCAN. r²SCAN made and undid 12 defects in it, to let it settle, and relaxed its atoms and its period. A real interface has many local structures, and this is only one model.", "method": "Plane-wave PAW DFT in our DFT code, with waves that fade out about a cutoff of 510 eV and end at 561, the one k-point (¼, ¼, ¼) and 0.01 eV of Gaussian smearing. The meta-GGA r²SCAN and the screened hybrid HSE06 each relaxed all the atoms, at a fixed lattice. The learned potential PET-MAD, which knows no charge, relaxed 40 starts of the bare defect and 58 with the passivant, and proposed their forms. Rough neutral single points, and then the relaxed states' orbitals, suggested which charges could be stable with the Fermi level between about -1.0 and 4.5 eV on HSE06's scale below. No charge past ±4 was tried, nor past ±2 in a cell that differs from the clean one only by an O atom or an added H. r²SCAN relaxed the likeliest forms, and any that were built by rule, with the charge +2, +1, 0, −1 or −2 when bare and +2, +1 or 0 with the passivant. In each charge that the bare defect or the passivated one held, it also relaxed any new form among the lowest two that another learned potential found from those forms and 32 or more distortions. For the bare and the passivated defect that search had two rounds, whose starts and forms are counted together, repeats included. The second had more and other distortions, and handed up to twice as many forms to r²SCAN. HSE06 relaxed the lowest of them, and further starts. Each charge's lowest state was then solved again with a free spin and a search for lower electronic states. A charge counts only if it stays at the defect, and its periodic images are removed by this study's own solution of Komsa and Pasquarello's model for layered dielectrics. The single points are only of the charges that HSE06 holds. So small a cell can't show a shallow level. A layer's band edges are calculated apart, in the same functional on a k-mesh, and lined up by the potential at its inner atoms. They are the bulk material's, and lack a thin layer's confinement, though a monolayer's are those of the lone sheet. A crystal's have r²SCAN's shift from spin–orbit coupling, which nothing else has, and a glass's lie in the tails of its bands. No energy has vibrations or temperature.", "known_errors": "Against 10 measured activation energies of H₂'s reaction with dangling bonds and of the H's loss, with zero-point terms, HSE06 was 0.35 eV off on average (16% of their size). That missed our marks, but beat predicting no change between like cases. The others' mean misses were: HISS 0.36 eV (17%), r²SCAN 0.39 eV (18%). At the Si and Ge of a channel, its barriers counted from H₂ in the gas were on average 0.33 eV too low (21%), and its energies to free an H atom 0.48 eV too high (18%). Some of the measured barriers count from H₂ dissolved in the oxide, which could move that first error by 0.1 eV (6%) either way. Those are all in Si, SiGe, SiC or SiO₂, and no other material's, passivant's or step's energy was checked. r²SCAN's anharmonic X–H stretches were on average 2.6% from 12 measured ones, some of them on free surfaces. That failed our check, as it did no better between like cases than predicting no change. Against 10 measured levels of dangling bonds at Si and SiC under SiO₂, HSE06 was 0.58 eV off on average (28% of the gap). That failed our check, as it did no better between like cases than predicting no change. On Si its +1/0 levels were on average 0.31 eV too low (28%), and its 0/−1 levels 0.13 eV too high (12%). On SiC those of a C adatom over a second-layer C, which may not be the measured centre, were 2.01 eV too high (62%). On the hollow site, which was tried afterwards, its +1/0 level was 0.43 eV too low (13%), and its 0/−1 level 0.92 eV too high (28%). Against 46 measured levels of main-group defects in bulk crystals, placed in the middle of such stacks' channels, HSE06 gave a value for 43, and was 0.13 eV off on average (7% of the gap). That missed our marks, but beat predicting no change between like cases. Against 24 measured levels of transition metals placed likewise, HSE06 was 0.18 eV off on average (13% of the gap). That passed our check. Against 9 measured levels in insulators, which are less surely assigned, HSE06 gave a value for 7, and was 0.54 eV off on average (8% of the insulator's calculated gap), mostly too low. That missed our marks, but beat predicting no change between like cases. Against 36 measured valence offsets at insulators, HSE06 was 0.73 eV off on average (36% of their size), mostly too low. That missed our marks, but beat predicting no change between like cases. HSE06's isotropic hyperfine couplings were a median of 22% from 9 measured ones. That missed our marks, but beat predicting no change between like cases. This stack's HSE06 barrier for holes from GaN into amorphous HfO₂, at its (0001) face, is 0.45 eV (75%) over the median of 5 laboratories' measurements, which span 1.1 eV. This stack's HSE06 barrier for holes from GaN into amorphous HfO₂, at its (000-1) face, is 0.71 eV (51%) under one laboratory's measurement. A 4×4 k-mesh moved r²SCAN's formation energies of seven defects by up to 0.03 eV (about 1%) in a stack on Si that is 12 Å wide, and a Si vacancy's by 0.18 eV (about 5%) in one of 11 Å. The search for forms had one round unless the method says two, and it can miss a lower one, above all in a glass. After one round, a harder search put some charge over 0.1 eV lower in r²SCAN in 18 of 70 random defects, by 0.55 eV on average (19% of those formation energies) and up to 1.3. After two, a third round did so in 8 of 50 others, by 0.47 eV on average (23% of those formation energies) and up to 1.0. A state with fewer than two unpaired electrons had our DFT code's light search for lower electronic states, and its standard one lowered none of 180 such states. In 139 defects, VASP's r²SCAN levels on the same structures differed by 0.02 eV on average (0.8% of the first layer's HSE06 gap). In 73 cases drawn at random, a wider search from another seed found a passivated form over 0.1 eV lower in r²SCAN for 21, by up to 3.44 eV (74% of its binding energy). In 69 cases, VASP's r²SCAN binding energy on the same structures differed by 0.03 eV on average (0.5%).", "notes": ["The lone interstitial: In HSE06's charge −1 it brings the new bonds Hf177–F264, Hf192–F264, Hf226–O262, Hf230–O237 and Hf260–F264.", "Bare: In HSE06's charge +1 and 0 the stack has rebonded well beyond the defect, and an atom over 5 Å away has moved by over 1 Å. Its energy and levels include that rearrangement.", "Bare: No vacancy was annealed. An ionic glass can close up around an ionised one, so charge +2 may reach lower forms, which would raise its levels. In two bulk cells of amorphous IGZO, anneals gained 0.5 to 0.9 eV, though much of that may have been the glass's own ageing.", "Bare: The defect may have further levels in its own layer's wider gap, since a charge whose orbital lies in the bands of GaN can't be kept on it here.", "Bare: A level within about 1 eV of an edge of amorphous HfO₂ may be that of a carrier which the glass traps by itself, beside the defect.", "Bare: At a level outside the gap of GaN, one of the two charges would in time give its carrier to those bands. It stays at the defect here, since this thin cell's gap is wider or its own atoms hold it.", "With the passivant: In HSE06's charge 0 the stack has rebonded well beyond the defect, and an atom over 5 Å away has moved by over 1 Å. Its energy and levels include that rearrangement.", "With the passivant: Other charges were tried only in r²SCAN, which gave none that HSE06 took up. This cell can't show a shallow level.", "With the passivant: The defect may have further levels in its own layer's wider gap, since a charge whose orbital lies in the bands of GaN can't be kept on it here.", "Bare: In HSE06's charge +2, +1 and 0 the atoms that have moved or rebonded reach nearly or right across the cell, so that form may need its own periodic images."], "conventions": "Edges, levels and orbitals count from each functional's own valence edge of GaN, where that layer comes nearest to the bare defect, though a lone interstitial inside that layer counts from the edge at its own place. A built-in field makes that edge vary with depth, which moves any energy that changes the charge. A binding energy is what it takes to remove the passivant, and a reaction energy is negative where passivation gives energy off. An energy at an edge or at mid-gap has the Fermi level there in GaN, and each defect in its lowest held charge. Atoms keep their numbers in the clean stack, added ones follow those, and z runs across the layers. Each near atom is at its periodic image nearest the defect, so a bond may cross the cell's edge. An IAO charge is an atom's charge in our DFT code's intrinsic atomic orbitals.", "band_edges_eV": {"HSE06": {"GaN": {"valence": 0.0, "conduction": 3.21}, "amorphous HfO₂": {"valence": -1.01, "conduction": 4.55}}, "HISS": {"GaN": {"valence": 0.0, "conduction": 4.06}, "amorphous HfO₂": {"valence": -1.19, "conduction": 5.17}}, "TASK": {"GaN": {"valence": 0.0, "conduction": 3.11}, "amorphous HfO₂": {"valence": -0.88, "conduction": 4.44}}, "r²SCAN": {"GaN": {"valence": 0.0, "conduction": 2.36}, "amorphous HfO₂": {"valence": -0.79, "conduction": 3.65}}, "G₀W₀ from HSE06, in the bulk crystal, on HSE06's scale, with no like correction to the defect's levels": {"known_error": "G₀W₀'s edges aren't shown to be better than the hybrids'. It has no vertex terms or vibrations, its gap of Si is 1.41 eV, or 26% over the 1.12 measured at room temperature, and a start from r²SCAN made seven crystals' gaps 6 to 15% narrower.", "GaN": {"valence": -0.8, "conduction": 3.11}}}, "binding_energy_eV": {"against 2 free F atoms": {"with both in charge 0": {"HSE06": 10.52, "HISS": 10.96, "r²SCAN": 11.12}, "at the valence edge": {"HSE06": 6.49, "HISS": 6.1, "r²SCAN": 8.27}, "at mid-gap": {"HSE06": 9.7, "HISS": 10.15, "r²SCAN": 10.63}, "at the conduction edge": {"HSE06": 10.52, "HISS": 10.96, "r²SCAN": 11.12}}, "against 2 separate atoms of interstitial F, as found at one place 4.2 Å into the amorphous HfO₂": {"at the valence edge, where HSE06 gives that the charge −1": {"HSE06": 3.08, "r²SCAN": 3.09}, "at mid-gap, where HSE06 gives that the charge −1": {"HSE06": 3.08, "r²SCAN": 3.09}, "at the conduction edge, where HSE06 gives that the charge −1": {"HSE06": 0.69, "r²SCAN": 1.22}}}, "reaction_energy_at_mid-gap_eV": {"exchanging atoms with F₂ molecules": {"HSE06": -8.15, "HISS": -8.86, "r²SCAN": -8.92}, "from 2 HF, giving off H₂": {"HSE06": -2.34, "HISS": -2.77, "r²SCAN": -3.29}}, "effect on the gap of GaN": {"bare, it has a deep level in the gap; with the passivant, it is neutral across the gap": ["HSE06", "HISS", "r²SCAN"]}, "lowest_held_charges_as_the_Fermi_level_rises_through_that_gap": {"bare": {"HSE06": ["+2", "0"], "HISS": ["+2", "+1", "0"], "TASK": ["+2", "+1", "0"], "r²SCAN": ["+2", "+1", "0"]}, "passivated": {"HSE06": ["0"], "HISS": ["0"], "r²SCAN": ["0"]}}, "charge_transition_levels_eV": {"bare": {"+2/+1, which are never the lowest together in HSE06": {"HSE06": 2.02, "HISS": 2.42, "TASK": 1.53, "r²SCAN": 1.38}, "+2/0": {"HSE06": 2.02, "HISS": 2.43, "TASK": 1.56, "r²SCAN": 1.43}, "+1/0, which are never the lowest together in HSE06": {"HSE06": 2.01, "HISS": 2.44, "TASK": 1.59, "r²SCAN": 1.48}, "0/−1, which are never the lowest together in HSE06": {"HSE06": 4.39, "HISS": 5.02, "TASK": 3.9, "r²SCAN": 3.64}, "0/−2": {"HSE06": 4.31, "HISS": 4.91, "TASK": 3.97}, "−1/−2, which are never the lowest together in HSE06": {"HSE06": 4.24, "HISS": 4.8, "TASK": 4.04}}, "passivated": "No deep level was found."}, "agreement_of_the_functionals": {"spread_of_the_binding_energy_at_mid-gap": "0.93 eV, or 10% of HSE06's binding energy", "all_give_the_reaction_with_the_elements_one_sign": true, "all_give_one_effect_on_the_gap": true}, "bare_at_mid-gap_in_HSE06": [{"charge": "+2", "net_spin_moment_mu_B": 0, "atoms": [{"atom": "Ga148", "bonds_angstrom": {"N133": 1.871, "N130": 1.874, "N121": 1.881}, "bond_angles_degrees": [118.6, 119.3, 119.9], "iao_charge": 0.9, "iao_charge_in_the_clean_stack": 0.89}, {"atom": "Hf224", "bonds_angstrom": {"O160": 1.996, "O193": 2.005, "O247": 2.018, "O229": 2.09, "O159": 2.096, "O155": 2.623}, "iao_charge": 1.53, "iao_charge_in_the_clean_stack": 1.56}, {"atom": "Hf223", "bonds_angstrom": {"O176": 1.936, "O151": 1.946, "O219": 1.988, "O235": 2.086, "O152": 2.177}, "iao_charge": 1.52, "iao_charge_in_the_clean_stack": 1.56}, {"atom": "N1", "bonds_angstrom": {"Ga17": 1.897, "Ga16": 1.922, "Ga28": 1.959, "Hf250": 2.666}, "bond_angles_degrees": [80.5, 101.0, 104.7, 107.5, 109.2, 147.9], "iao_charge": -0.91, "iao_charge_in_the_clean_stack": -0.92}, {"atom": "Hf213", "bonds_angstrom": {"O206": 1.932, "O189": 2.013, "O242": 2.121, "O231": 2.163, "N5": 2.201}, "iao_charge": 1.57, "iao_charge_in_the_clean_stack": 1.58}, {"atom": "O171", "bonds_angstrom": {"Hf185": 1.99, "Hf174": 2.111, "Hf178": 2.132}, "bond_angles_degrees": [102.6, 109.4, 134.4], "iao_charge": -0.76, "iao_charge_in_the_clean_stack": -0.79}, {"atom": "Hf192", "bonds_angstrom": {"O246": 1.943, "O211": 2.057, "O216": 2.058, "O239": 2.084, "O179": 2.136, "O200": 2.388}, "iao_charge": 1.55, "iao_charge_in_the_clean_stack": 1.55}, {"atom": "Hf177", "bonds_angstrom": {"O262": 2.019, "O246": 2.056, "O210": 2.059, "O197": 2.089, "O173": 2.155, "O195": 2.185, "O182": 2.439}, "iao_charge": 1.5, "iao_charge_in_the_clean_stack": 1.54}], "distances_across_the_defect_angstrom": {"Ga148–Hf223": 4.11, "Ga148–Hf224": 4.42, "Hf224–Hf223": 4.74}, "new_bonds_angstrom": {"N1–Hf250": 2.67, "N3–Hf255": 2.83, "O155–Hf224": 2.62, "O173–Hf245": 2.36, "Hf177–O182": 2.44, "Hf192–O211": 2.06, "O193–Hf224": 2.0, "O199–Hf261": 2.25}, "broken_bonds_angstrom": {"N1–Hf213": 2.99, "O171–Hf192": 3.49, "Hf177–O207": 3.33, "Hf185–O199": 3.16, "Hf192–O207": 3.01, "O193–Hf261": 3.16, "O211–Hf222": 3.27, "Hf214–O233": 3.03, "O216–Hf255": 3.17, "O219–Hf224": 3.53}, "largest_move_of_a_host_atom_angstrom": {"within 5 Å": 1.2, "beyond": 0.88}, "localised_orbitals": [{"eV": 3.36, "spin": "both", "filling": 0.0, "share_on_the_near_atoms": 0.71, "largest_shares": {"Ga148": 0.24, "Hf223": 0.12, "N121": 0.07, "N130": 0.06}}], "included_correction_for_periodic_images_eV": 0.23}], "passivated_in_HSE06": [{"charge": "0", "net_spin_moment_mu_B": 0, "atoms": [{"atom": "F264", "bonds_angstrom": {"Ga148": 2.198, "Hf224": 2.208, "Hf223": 2.301}, "bond_angles_degrees": [99.6, 120.9, 125.6], "iao_charge": -0.49}, {"atom": "F265", "bonds_angstrom": {"Ga148": 2.013, "Hf223": 2.091}, "bond_angles_degrees": [113.8], "iao_charge": -0.48}, {"atom": "Ga148", "bonds_angstrom": {"N121": 1.929, "N133": 1.934, "N130": 1.944, "F265": 2.013, "F264": 2.198}, "iao_charge": 0.97, "iao_charge_in_the_clean_stack": 0.89}, {"atom": "Hf224", "bonds_angstrom": {"O247": 2.011, "O160": 2.012, "O229": 2.058, "O159": 2.083, "O193": 2.102, "F264": 2.208}, "iao_charge": 1.56, "iao_charge_in_the_clean_stack": 1.56}, {"atom": "Hf223", "bonds_angstrom": {"O219": 1.999, "O176": 2.037, "O151": 2.047, "F265": 2.091, "O235": 2.121, "F264": 2.301, "O152": 2.344}, "iao_charge": 1.61, "iao_charge_in_the_clean_stack": 1.56}, {"atom": "N1", "bonds_angstrom": {"Ga17": 1.89, "Ga16": 1.897, "Ga28": 1.946}, "bond_angles_degrees": [106.5, 106.6, 110.8], "iao_charge": -0.92, "iao_charge_in_the_clean_stack": -0.92}, {"atom": "Hf213", "bonds_angstrom": {"O206": 1.934, "O189": 2.015, "O242": 2.122, "O231": 2.152, "N5": 2.225}, "iao_charge": 1.57, "iao_charge_in_the_clean_stack": 1.58}, {"atom": "O171", "bonds_angstrom": {"Hf185": 2.001, "Hf174": 2.14, "Hf178": 2.148}, "bond_angles_degrees": [102.6, 120.0, 126.0], "iao_charge": -0.78, "iao_charge_in_the_clean_stack": -0.79}], "distances_across_the_defect_angstrom": {"Ga148–Hf223": 3.44, "Ga148–Hf224": 3.92, "Hf224–Hf223": 3.92}, "new_bonds_angstrom": {"Ga148–F264": 2.2, "Ga148–F265": 2.01, "Hf192–O211": 2.04, "O193–Hf224": 2.1, "O199–Hf261": 2.2, "Hf223–F264": 2.3, "Hf223–F265": 2.09, "Hf224–F264": 2.21}, "broken_bonds_angstrom": {"N1–Hf213": 2.92, "O171–Hf192": 3.72, "Hf177–O207": 3.1, "Hf185–O199": 3.16, "Hf192–O200": 3.08, "Hf192–O207": 3.31, "O193–Hf261": 3.38, "O211–Hf222": 3.06, "O216–Hf255": 3.18, "O219–Hf224": 3.04}, "largest_move_of_a_host_atom_angstrom": {"within 5 Å": 1.17, "beyond": 1.12}, "included_correction_for_periodic_images_eV": 0.0, "near_atoms_angstrom": {"F264": [-0.81, -0.72, 0.04], "F265": [0.94, 0.71, -0.09], "Ga148": [-0.1, 0.3, -1.77], "Hf223": [1.19, -0.95, 1.16], "O247": [-1.44, 1.02, 2.07], "N121": [1.23, -0.98, -2.31], "O219": [-0.17, -1.15, 2.61], "Hf224": [-2.67, -0.26, 1.13], "O151": [1.07, -2.75, 0.21], "N130": [-1.88, -0.23, -2.33], "N133": [0.29, 2.12, -2.29], "O235": [2.14, 0.49, 2.4], "O152": [3.24, -0.43, 0.14], "Ga136": [0.79, -2.78, -1.65], "O160": [-3.24, 1.22, -0.1], "Ga144": [-2.35, -2.03, -1.64], "O159": [-2.75, -2.17, 0.29], "Ga137": [3.04, -0.48, -1.77], "O153": [2.69, 2.5, -0.01], "Ga138": [2.12, 2.54, -1.8], "O176": [2.61, -2.02, 2.16], "Hf222": [3.77, 1.23, 1.21], "O229": [-2.87, -1.33, 2.88], "Hf185": [1.65, 2.12, 3.59], "O193": [-4.33, 0.58, 2.11], "O171": [1.06, 3.62, 4.78], "Hf178": [-0.43, 2.69, 6.01], "Hf174": [0.85, 5.67, 4.21], "O242": [0.74, -2.31, 7.45], "O206": [3.76, -3.79, 7.48], "O231": [3.72, -1.44, 8.37], "O189": [1.07, -4.57, 8.15], "Hf213": [2.35, -3.08, 8.6], "N1": [1.71, -1.19, 10.72], "Ga28": [0.37, 0.07, 11.38], "N5": [2.55, -4.08, 10.57], "Ga16": [1.23, -2.89, 11.41], "Ga17": [3.37, -0.63, 11.42]}}], "higher_forms_with_the_passivant": {"charge 0": {"r²SCAN": [{"eV_higher": 0.61, "net_spin_moment_mu_B": 0, "new_bonds_angstrom": {"Ga148–F264": 2.15, "Ga148–F265": 2.03, "O193–Hf224": 2.11, "Hf223–F264": 2.32, "Hf223–F265": 2.09, "Hf224–F264": 2.22}, "broken_bonds_angstrom": {"Hf187–O232": 3.14, "O193–Hf261": 3.4, "O219–Hf224": 3.05}}, {"eV_higher": 0.78, "net_spin_moment_mu_B": 0, "new_bonds_angstrom": {"Ga148–F264": 2.08, "Ga148–F265": 2.13, "Hf223–F264": 2.11, "Hf223–F265": 2.28, "Hf224–F265": 2.07}}, {"eV_higher": 1.13, "net_spin_moment_mu_B": 0, "new_bonds_angstrom": {"Ga148–F264": 1.97, "Hf185–F265": 2.23, "Hf223–F264": 2.26, "Hf223–F265": 2.16, "Hf224–F264": 2.15, "Hf228–O247": 2.49}}]}}, "charges_tried_and_not_held_with_the_passivant": {"r²SCAN": {"+2": "a hole lay in the stack's own filled states, wholly or in part", "+1": "the charge or a change of bonds went elsewhere in the stack"}}, "run_times": ["r²SCAN relaxation in our DFT code, 21 runs (262 to 263 atoms): 156 to 1,967 s each on 16 vCPUs (AMD EPYC, Intel Xeon, Intel Xeon Platinum 8488C).", "search of the defect's forms with the learned potential PET-MAD, 6 runs (262 to 264 atoms): 155 to 532 s each on 16 vCPUs (AMD EPYC, Intel Xeon).", "r²SCAN single point with a search for lower states in our DFT code, 9 runs (262 to 263 atoms): 182 to 843 s each on 32 vCPUs (AMD EPYC, Intel Xeon).", "r²SCAN rough single points on the proposed forms in our DFT code, 13 runs (262 to 264 atoms): 45 to 647 s each on 16 vCPUs (AMD EPYC, AMD EPYC 9755, Intel Xeon, Intel Xeon 6975P-C).", "relaxations with a learned potential, and not DFT, 13 runs (262 to 264 atoms): 7 to 27 s each on one shared H100.", "HSE06 relaxation in our DFT code (263 atoms): 33 s on one H200.", "HSE06 single point with a search for lower states in our DFT code, 6 runs (262 to 263 atoms): 1,140 to 5,878 s each on 32 vCPUs (AMD EPYC, Intel Xeon).", "HSE06 relaxation in our DFT code, 7 runs (262 atoms): 371 to 1,804 s each on 32 vCPUs (AMD EPYC, Intel Xeon).", "HISS single point with a search for lower states in our DFT code, 6 runs (262 to 264 atoms): 78 to 106 s each on one H100.", "HISS single point with a search for lower states in our DFT code (263 atoms): 1,463 s on 32 vCPUs (AMD EPYC).", "TASK single point with a search for lower states in our DFT code, 5 runs (262 atoms): 20 to 36 s each on one H100.", "TASK single point with a search for lower states in our DFT code (263 atoms): 170 s on 32 vCPUs (AMD EPYC).", "r²SCAN relaxation in our DFT code, 29 runs (263 to 264 atoms): 14 to 40 s each on one H100.", "r²SCAN single point with a search for lower states in our DFT code, 2 runs (264 atoms): 18 to 19 s each on one H100.", "HSE06 relaxation in our DFT code, 2 runs (264 atoms): 22 to 23 s each on one H100.", "HSE06 single point with a search for lower states in our DFT code, 2 runs (264 atoms): 60 to 61 s each on one H100."]}